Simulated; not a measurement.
{"formula": "AuInTe2", "space_group": "Pccm", "property": "band gap", "method": {"name": "HSE06, without phonons or spin–orbit coupling, but for the values that name the coupling", "program": "dft", "known_error": "In our tests on 150 semiconductors to which it gave 1 to 4 eV, HSE06 missed the measured gap by 0.3 eV on average, and was up to about 1 eV too narrow in ionic ones."}, "notes": ["The change that spin–orbit coupling makes to the gap is from HSE06 made self-consistent with it.", "In our tests on 16 gaps under 4 eV, HSE06 with the coupling was 0.2 eV narrower than measured on average, and it can be 1 eV narrower in an ionic crystal.", "Coordinates of k are in the reciprocal axes of the conventional cell."], "caution": "The crystal's structure or ground state is in some doubt; see the notes after the results.", "structure": {"cell": {"a": 4.997, "b": 7.274, "c": 7.093}, "sites": [["Au", "2a", 0, 0, 0], ["In", "2g", 0, 0.5, 0.25], ["Te", "4q", 0.3116, 0.282, 0]], "relaxed_in": "r²SCAN+rVV10", "starting_structure": "a calculated one from the Alexandria database"}, "values": {"band_gap_eV": 1.01, "gap_type": "indirect", "valence_top_at": "zone-boundary point k = (0, 0.5, 0)", "conduction_bottom_at": "Γ", "least_direct_gap_eV": 1.49, "least_direct_gap_at": "Γ", "band_gap_with_spin_orbit_eV": 0.82, "least_direct_gap_with_spin_orbit_eV": 1.25}, "ground_state": {"method": "r²SCAN+rVV10", "program": "dft", "energy_above_hull_meV_per_atom": 24, "band_gap_eV": 0.62, "band_gap_with_spin_orbit_eV": 0.45, "magnetic_order": "none"}, "notes_on_the_results": {"notes": ["The remaining notes are on the crystal's structure and ground state.", "Another structure of this formula, one from OQMD in space group I-42m, lies 16 meV per atom below the crystal."]}, "run_times": {"this_property": ["HSE06 single point with band energies (8 atoms, 54 k-points, bands at 4 k-points): 20 s on 16 vCPUs (AMD EPYC).", "HSE06 single point (8 atoms, 16 k-points): 5 s on 16 vCPUs (AMD EPYC).", "HSE06+SOC single point (8 atoms, 16 k-points): 37 s on 16 vCPUs (AMD EPYC).", "Together these used 17 vCPU-minutes."]}}